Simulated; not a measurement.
{"formula": "MnPt4Zn3", "space_group": "I4/mmm", "property": "surface energy and work function", "of": {"face": "(1 1 4)", "termination": "MnPt4Zn3, with MnPt4Zn3 at 2.22 Å beneath it as cut"}, "method": {"name": "r²SCAN on a slab", "program": "dft", "known_error": "In our r²SCAN tests on four faces of Fe and Ni, work functions were 0.25 to 1.0 eV too low, and Fe's mean surface energy matched measurement; other magnets' are untested."}, "notes": ["The slab was started in the crystal's magnetic order, and no other was tried at the face.", "The surface stress is rough: in our test on one face of a metal, it went from 0.8 to 1.9 N/m with the mesh and the thickness.", "The moments are sizes, for each element's outermost atoms, however deep those lie. Each is within a sphere whose radius is about 0.4 of its atom's shortest bond, so a change in that bond at the face changes the value by that alone.", "The slab is bare and stoichiometric. A learned potential (PET-OMat) chose its cut and starting positions, from which r²SCAN relaxed it. A reconstruction may have been missed, and no other thickness was tried.", "The values leave out spin–orbit coupling.", "The remaining notes are on the crystal's structure and ground state.", "r²SCAN can give a metal moments that are too large, or that the real one lacks, and can choose the wrong order."], "structure": {"cell": {"a": 4.045, "c": 14.011}, "sites": [["Mn", "2a", 0, 0, 0], ["Pt", "8g", 0, 0.5, 0.1268], ["Zn", "2b", 0, 0, 0.5], ["Zn", "4e", 0, 0, 0.2507]], "relaxed_in": "r²SCAN", "starting_structure": "a calculated one from the Alexandria database", "slab": {"atoms": 80, "thickness_A": 11.1, "surface_cell": {"a": 5.72, "b": 18.09, "gamma": 90.0}}}, "values": {"surface_energy_J_per_m2": 1.53, "work_function_eV": 4.92, "tensile_surface_stress_averaged_over_directions_N_per_m": 2.9, "outer_atoms_move_out_from_slab_middle_A": {"Zn": 0.07, "Pt": -0.1, "Mn": 0.08}, "moment_within_spheres_of_topmost_atoms_μB": {"Mn": 4.22}, "their_moment_within_spheres_in_the_crystal_μB": {"Mn": 4.03}}, "ground_state": {"method": "r²SCAN", "program": "dft", "energy_above_hull_meV_per_atom": 3, "magnetic_order": "antiferromagnetic"}, "notes_on_the_results": {"notes": ["The cut breaks 23.2 Pt–Zn (2.65 to 2.69 Å), 7.7 Mn–Pt (2.69 Å), 7.7 Pt–Pt (2.86 Å), 3.9 Mn–Zn (2.86 Å) and 3.9 Zn–Zn (2.86 Å) bonds per nm², for the two new faces together."]}, "run_times": {"this_property": ["The learned potential PET-OMat, first guess at the structure, which DFT may not use (16 atoms): 10 s on 4 vCPUs (AMD EPYC).", "The learned potential PET-OMat, screening and relaxations of candidate slabs, 3 runs (at most 96 atoms): from 38 s (1 face) to 2.2 min (13 faces) on 16 vCPUs, summing to 3.8 min.", "r²SCAN relaxation in a fixed cell, 4 runs (spin-polarised, cell with vacuum): from 1.9 min (32 atoms, 49 k-points, 4 steps) to 15 min (96 atoms, 15 k-points, 5 steps) on 16 vCPUs (Intel Xeon), summing to 24 min.", "r²SCAN single point, 8 runs (spin-polarised): from 33 s (32 atoms, 500 k-points) to 6.2 min (96 atoms, 28 k-points, cell with vacuum) on 16 vCPUs, summing to 20 min.", "Together these used 13 vCPU-hours.", "These runs were for 4 cuts of its faces together."]}}